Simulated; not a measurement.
{"formula": "GeRuS", "space_group": "Pmn2_1", "property": "Raman spectrum", "method": {"name": "harmonic modes at Γ, from force constants, Born charges and Raman tensors by perturbation theory in r²SCAN, with Placzek's formula for a powder's areas at 532 nm and 300 K, off resonance", "program": "The DFT code, with our own scripts for the modes, their symmetries and their areas", "known_error": "In our tests on 40 insulators, half of 110 measured Raman lines were met within 1.4%, and nine in ten within 7%; the line of largest area was the one that is measured strongest in 8 of 10 crystals (whose spectra we took from memory), and no efficiency was set against a measured one."}, "notes": ["Strongest means of largest area. Widths aren't calculated, and a narrow line may stand taller.", "Only a few kinds of bond are examined in naming a mode's motion, so it may also stretch others.", "Stability away from Γ wasn't calculated."], "caution": "Some of these results are doubtful; see the notes after them.", "structure": {"cell": {"a": 2.969, "b": 5.312, "c": 6.063}, "sites": [["Ge", "2a", 0, 0.0794, 0], ["Ru", "2a", 0, 0.2752, 0.3592], ["S", "2a", 0, 0.4236, 0.7373]], "relaxed_in": "r²SCAN", "starting_structure": "a calculated one from the Alexandria database"}, "values": {"lines_allowed_by_symmetry": 15, "strongest_line_cm-1": 393, "strongest_line_percent_of_area": 26, "strongest_line_efficiency_1e-9_per_cm_per_sr": 14000, "total_efficiency_1e-9_per_cm_per_sr": 55000, "lines": [{"frequency_cm-1": 106, "symmetry": "A2", "area_percent_of_strongest": 49, "kinetic_energy_and_motion": "Ge 99%"}, {"frequency_cm-1": 134, "symmetry": "B1", "area_percent_of_strongest": 15, "kinetic_energy_and_motion": "Ge 65%, Ru 29%; stretches Ru–Ge"}, {"frequency_cm-1": 159, "symmetry": "A1", "area_percent_of_strongest": 28, "kinetic_energy_and_motion": "Ge 68%, Ru 24%"}, {"frequency_cm-1": 167, "symmetry": "A2", "area_percent_of_strongest": "<1", "kinetic_energy_and_motion": "Ru 86%"}, {"frequency_cm-1": 179, "symmetry": "B2", "area_percent_of_strongest": 4, "kinetic_energy_and_motion": "Ge 61%, Ru 36%"}, {"frequency_cm-1": 212, "symmetry": "A1", "area_percent_of_strongest": 84, "kinetic_energy_and_motion": "Ru 75%, Ge 20%; stretches Ru–Ge"}, {"frequency_cm-1": 217, "symmetry": "B2", "area_percent_of_strongest": 16, "kinetic_energy_and_motion": "Ru 73%, Ge 22%; stretches Ru–Ge"}, {"frequency_cm-1": 272, "symmetry": "A1", "area_percent_of_strongest": 28, "kinetic_energy_and_motion": "Ge 72%, Ru 23%; stretches Ru–Ge"}, {"frequency_cm-1": 284, "symmetry": "B2", "area_percent_of_strongest": 18, "kinetic_energy_and_motion": "Ge 67%, Ru 26%; stretches Ru–Ge"}, {"frequency_cm-1": 317, "symmetry": "A2", "area_percent_of_strongest": "<1", "kinetic_energy_and_motion": "S 87%; stretches Ru–S"}, {"frequency_cm-1": 328, "symmetry": "A1", "area_percent_of_strongest": 31, "kinetic_energy_and_motion": "S 86%"}, {"frequency_cm-1": 340, "symmetry": "B1", "area_percent_of_strongest": "<1", "kinetic_energy_and_motion": "S 78%, Ru 22%; stretches Ru–S"}, {"frequency_cm-1": 366, "symmetry": "B2", "area_percent_of_strongest": "<1", "kinetic_energy_and_motion": "S 84%"}, {"frequency_cm-1": 393, "symmetry": "A1", "area_percent_of_strongest": 100, "kinetic_energy_and_motion": "S 82%, Ru 18%; stretches Ru–S"}, {"frequency_cm-1": 431, "symmetry": "B2", "area_percent_of_strongest": 18, "kinetic_energy_and_motion": "S 85%; stretches Ru–S"}], "optical_modes_by_where_symmetry_allows_them": {"Raman": "3A2", "Raman and infrared": "5A1 + 2B1 + 5B2"}, "mean_electronic_permittivity": 18.31}, "ground_state": {"method": "r²SCAN", "program": "dft", "energy_above_hull_meV_per_atom": 20, "magnetic_order": "none"}, "notes_on_the_results": {"notes": ["The line at 212 cm⁻¹ is 84% as strong as the strongest, so a small error could make them change places.", "In the vibration at 393 cm⁻¹, with the largest move of an atom taken as 0.1 Å, the first-order changes of length include −0.07 to +0.10 Å for Ru–S (2.30 to 2.42 Å long, and changing most at 2.30), −0.02 to 0.00 Å for Ru–Ge (2.41 to 2.55 Å long, and changing most at 2.55) and −0.05 Å for Ge–S (2.42 Å long).", "With a least direct gap of only 1.04 eV in r²SCAN, the Raman strengths are rough, and in our test a gap of 1.2 eV gave ZnO the wrong strongest line. They grow fast as a gap narrows, so any error in the gap shows in them, and a laser of 2.33 eV that is near the real gap, or above it, gives other strengths, by resonance.", "Polar modes are given at their transverse frequencies, with only the Raman area that is scattered within about 15 cm⁻¹ of those. Their longitudinal and oblique waves scatter at other frequencies, up to 438 cm⁻¹, and are left out of the lines, the total and the shares.", "The remaining notes are on the crystal's structure and ground state.", "The crystal lies 20 meV per atom above another structure of this formula, one from Alexandria in space group Pmn2_1 too but with its atoms arranged differently.", "At its size, the gap in r²SCAN is typically 20 to 40% too narrow, by our tests, and can be under half the real one."]}, "run_times": {"this_property": ["r²SCAN DFPT Γ-point phonons, permittivity and Born charges with their ground state (6 atoms, 240 k-points, further k-points of its own for the field's response): 17 s on 16 vCPUs (AMD EPYC).", "r²SCAN DFPT Raman tensors and χ⁽²⁾ with their ground state (6 atoms, 160 k-points, 728-point k-mesh for the density and further k-points of its own for the field's response): 3.3 min on 16 vCPUs (Intel Xeon).", "Together these used 58 vCPU-minutes."]}}